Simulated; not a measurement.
{"formula": "BaY4Si5O17", "space_group": "P2_1/m", "property": "point defect", "of": {"defect": "interstitial O"}, "method": {"name": "r²SCAN supercell at one k-point, searched from several starting structures in PBEsol, corrected for its size, and set against HSE06's band edges", "program": "VASP 6.6.1, with our DFT code for the band edges and the permittivity, and pydefect 0.10.1 for the correction", "known_error": "This sort of defect wasn't checked systematically, but donors' levels deeper than 0.1 eV were 0.4 eV from measured ones on average, and anion vacancies' 0.6 eV; formation energies were 0.5 eV off for Schottky and Frenkel pairs, nearly all in halides, and a like calculation of neutral oxygen vacancies was 0.8 eV off."}, "notes": ["Charges from +2 to −2 were calculated, in a supercell of 162 atoms whose images lie 10.0 Å apart. There, at one mean-value k-point, away from Γ, VASP relaxed 16 defect structures with PBEsol, and then, with r²SCAN, the best at each charge that the defect held. A relaxation stops, often at its first step in the second functional, once it is predicted to gain under 4 meV more in the first or 8 meV in the second, and that gain is counted. One that runs out of steps may have up to 50 meV left. The size correction (after Kumagai and Oba) uses a static permittivity of 8.8 to 10.8 by axis.", "Each charge's spin was chosen at a k-point that splits degenerate levels, and in PBEsol unless another came close there, so a higher one may be the true one. Only its likeliest places were calculated, so a lower one may have been missed. Only the nearest neighbours are listed, so longer bonds may be left out.", "The remaining notes are on the crystal's structure and ground state.", "The gap in r²SCAN is typically 20 to 30% too narrow, by our tests."], "caution": "Some of these results are doubtful; see the notes after them.", "structure": {"cell": {"a": 5.542, "b": 19.794, "c": 6.881, "beta": 106.65}, "sites": [["Ba", "2e", 0.2433, 0.25, 0.3107], ["Y", "4f", 0.3011, 0.0389, 0.6182], ["Y", "4f", 0.3523, 0.6584, 0.0185], ["Si", "2e", 0.0644, 0.25, 0.7807], ["Si", "4f", 0.1968, 0.0608, 0.0956], ["Si", "4f", 0.2284, 0.6358, 0.4927], ["O", "2a", 0, 0, 0], ["O", "2e", 0.3559, 0.25, 0.9186], ["O", "2e", 0.8665, 0.25, 0.9142], ["O", "4f", 0.0184, 0.1837, 0.6304], ["O", "4f", 0.0437, 0.1284, 0.1151], ["O", "4f", 0.1031, 0.5635, 0.5188], ["O", "4f", 0.3624, 0.6735, 0.703], ["O", "4f", 0.3696, 0.0732, 0.9412], ["O", "4f", 0.3741, 0.0342, 0.3131], ["O", "4f", 0.4194, 0.6295, 0.3516]], "relaxed_in": "r²SCAN", "starting_structure": "a calculated one from the Materials Project"}, "values": {"stable_charges": null, "transition_levels": null, "formation_energy_with_fermi_level_at_valence_band_top_eV": null, "formation_energy_with_fermi_level_in_mid_gap_eV": null}, "ground_state": {"method": "r²SCAN", "program": "our DFT code", "energy_above_hull_meV_per_atom": 0, "magnetic_order": "none"}, "notes_on_the_results": {"notes": ["The band edges are HSE06's, by our DFT code, 6.6 eV apart. Aligned by the mean electrostatic potential, HSE06's valence-band top lies 0.81 eV below r²SCAN's, and its conduction-band bottom 0.28 eV above r²SCAN's, whose gap is 5.56 eV with the supercell's settings. Unless it is said below, a deep level stays put while those edges move, so its depth changes by that edge's shift.", "The defect's levels aren't settled, since at a charge of −2 a run didn't finish or didn't settle.", "The study goes on without counting those runs of the defect, so none of the numbers below is settled. As the Fermi level rises through the gap, the defect's charge goes from +2 to +1, then 0, then −1, then −2. (+2/+1) lies 0.04 eV above the valence-band top and 6.60 eV below the conduction-band bottom. (+1/0) lies 1.34 eV above the valence-band top and 5.30 eV below the conduction-band bottom. (0/−1) lies 2.72 eV above the valence-band top and 3.92 eV below the conduction-band bottom. (−1/−2) lies 3.68 eV above the valence-band top and 2.96 eV below the conduction-band bottom.", "At a charge of −2, it has 2 Y at 2.25 Å, 4 O at 2.45 to 2.74 Å, 1 Ba at 2.53 Å and 1 Si at 2.72 Å. At a charge of −1, with one unpaired electron and 73% of the atoms' spin on one O, it has 2 Y at 2.20 Å, 3 O at 2.26 to 2.51 Å and 1 Ba at 2.45 Å. At a charge of 0, it has 1 O at 1.51 Å. At a charge of +1, with one unpaired electron and 79% of the atoms' spin on two O, it has 1 O at 1.42 Å. At a charge of +2, it has 2 O at 1.47 Å.", "Formation energy, not settled: 2.11 eV with the Fermi level in mid-gap (1.33 eV at the valence-band top and −4.17 eV at the conduction-band bottom), under the conditions of growth that favour the defect most, with a chemical potential, counted from the element at 0 K, of −1.10 eV for O, in equilibrium with O₂ gas at 1000 K and 1 bar. Under the conditions that favour it least, it costs 3.56 eV more. Where the energy is below zero, the defect would form until it had moved the Fermi level.", "At a charge of −2 the defect can capture a hole from the valence-band top, which frees 3.68 eV. Its luminescence isn't settled, since its levels aren't, so these numbers are only for information. The atoms then rearrange, by 21.6 amu^½ Å in mass-weighted distance, and give 1.61 eV to phonons, so the emission peaks at 2.07 eV. Of that relaxation, 0.27 eV is the correction for the cell's size, mostly for the ions' polarisation beyond it. The motion and its forces are only those within the cell. An atom moves by 1.5 Å or more, so that distance is too long if a like site lies nearer. By the forces that set off that motion, the phonons' mean energy is 56 meV, and so the Huang–Rhys factor is 29. That makes the band 0.71 eV wide at half its height in the cold, and 0.79 eV at 300 K. The two states' parabolas cross 0.66 eV up, which is the classical barrier to capture without light. Any error in HSE06's gap passes into these energies.", "At a charge of −2 at least one starting structure didn't settle, or rearranged the whole cell, and is left out. That near the valence-band top, and at so high a charge, (+2/+1) may not lie in the gap at all, given the error of the correction for the cell's size."]}, "run_times": {"this_property": ["Our DFT code, r²SCAN single point (54 atoms, 12 k-points): 11 s on 16 vCPUs (AMD EPYC).", "Our DFT code, HSE06 single point with band energies (54 atoms, 10 k-points, bands at 2 k-points): 4.4 min on 32 vCPUs (AMD EPYC).", "Our DFT code, r²SCAN single point with band energies (54 atoms, 24 k-points, bands at 4 k-points): 20 s on 16 vCPUs (AMD EPYC).", "Our DFT code, r²SCAN DFPT Γ-point phonons, permittivity and Born charges with their ground state (54 atoms, 12 k-points, further k-points of its own for the field's response): 5.2 min on 16 vCPUs (AMD EPYC).", "pydefect, finite-size charge corrections, 17 runs: 2 to 5 s each on 4 vCPUs, summing to 61 s.", "Its runs, timed or not, include those on the perfect crystal, and any on an element, but not those behind its hull of competing phases."]}}